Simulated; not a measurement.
{"formula": "NaPtAtO6", "space_group": "P312", "property": "refractive index and optical absorption", "method": {"name": "r²SCAN by independent particles, moved to HSE06's gap, without excitons, local fields, phonons or spin–orbit coupling", "program": "dft", "known_error": "In our tests on 54 crystals with direct gaps over 1.2 eV, it missed the refractive index measured below the gap by 3% on average, while Abbe numbers were about a quarter too high, and absorption near the edge was often only half the measured."}, "notes": ["If p, d or f levels of Pt and At form a band edge, spin–orbit coupling mixes them, which can brighten a weak or forbidden transition, though not one that parity forbids.", "The onsets share the error of HSE06's gap. We have no test on such crystals, and in our tests on nine compounds of Pd, Pt or Ir without moments, none an oxide, fluoride or chloride, HSE06 missed the measured gap by 0.3 eV on average, either way.", "The remaining notes are on the crystal's structure and ground state.", "Nearly all the compounds of At from which the hull is built are copies of like elements' compounds, so a missing competing phase is likelier than usual.", "Spin–orbit coupling, left out unless a result names it, is strong in At. In our r²SCAN tests it raised four astatides' formation energies by 0.2 eV per At atom, lowered KAtF₄'s by as much, and narrowed the astatides' gaps by up to 0.9 eV."], "caution": "Some of these results are doubtful; see the notes after them.", "structure": {"cell": {"a": 5.325, "c": 5.056}, "sites": [["Na", "1a", 0, 0, 0], ["Pt", "1d", "1/3", "2/3", 0.5], ["At", "1f", "2/3", "1/3", 0.5], ["O", "6l", 0.0098, 0.3671, 0.7146]], "relaxed_in": "r²SCAN", "starting_structure": "a guess, made by putting other elements into another crystal's structure, with its cell estimated from like compounds, by learned potentials and a fit to DFT's volumes"}, "values": {"refractive_index_at_long_wavelengths": 2.51, "electronic_permittivity": 6.28, "refractive_index_at_589_nm": 3.4, "refractive_index_at_589_nm_by_polarisation": {"across c": 3.85, "along c": 2.26}, "birefringence_at_long_wavelengths": 0.63, "birefringence_at_589_nm": 1.595, "abbe_number": null, "onset_of_direct_absorption_at_1_per_μm_eV": 2.22, "onset_above_band_gap_eV": 0.37, "onset_of_direct_absorption_at_10_per_μm_eV": 2.25, "direct_absorption_at_589_nm_per_μm": 0, "efficiency_of_an_ideal_solar_cell_0.5_μm_thick_by_direct_absorption_percent": 14.5}, "ground_state": {"method": "r²SCAN", "program": "dft", "energy_above_hull_meV_per_atom": 71, "magnetic_order": "none"}, "notes_on_the_results": {"notes": ["Every transition is moved up by 1.00 eV, which makes the least direct gap 2.22 eV, as in HSE06. The band gap in HSE06 is 1.85 eV, and without phonons nothing is absorbed between the two.", "The transition across r²SCAN's least direct gap, at H, is weak: its Kane energy 2|p|²/m is 0.20 eV, as a mean over polarisations (0.29 across c and 0.00 along c). No transition at that point up to 3.0 eV higher has a mean Kane energy of 1 eV. But absorption is strong just above that gap, so the transition across the least direct gap doesn't describe the edge.", "The polarisations' onsets lie close together: their spread, from where one reaches 1 per μm to where all do, is 0.04 eV.", "Up to 9 eV, the mean ε₂, smoothed by 0.1 eV, has 5 peaks, of which the lowest in energy and the most prominent are 12 at 2.4 eV, 5.0 at 5.4 eV, 4.7 at 5.9 eV and 8.1 at 7.2 eV.", "The mean index doesn't rise from 656 nm to 486, where it is 2.99 and 2.65, so it has no Abbe number.", "Sunlight (AM1.5G) offers 18.4 mA/cm² above the band gap of 1.85 eV, of which a film 500 nm thick on a mirror, with no reflection at its front, absorbs 10.3 by direct transitions. With only the radiative loss of a perfect absorber with that gap, a film's efficiency would be 14.5%. With so indirect a gap a real film also absorbs with a phonon's help, as silicon does, and could be far more efficient.", "Spin–orbit coupling, which is left out, narrows the least direct gap by 0.28 eV, and may move the onsets by as much. The absorption at 589 nm could then be much stronger.", "The remaining notes are on the crystal's structure and ground state.", "In our tests on compounds of Rh, Ir, Pd, Pt or Au with oxygen or a halogen, so narrow a gap in r²SCAN was typically 45 to 65% narrower than HSE06's, which may itself be too wide."]}, "run_times": {"this_property": ["HSE06 single point with band energies (9 atoms, 150 k-points, bands at 8 k-points): 55 s on 16 vCPUs (Intel Xeon).", "r²SCAN single point with independent-particle optics, 2 runs (9 atoms, 7×7×7 k-mesh): 33 s (1 k-point for the optics, 18 empty bands) and 6.7 min (33 empty bands, k·p interpolation between the k-points) on 4 vCPUs (Intel Xeon).", "Together these used 44 vCPU-minutes."]}}